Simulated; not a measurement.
{"material": "amorphous SiO₂/largely crystalline HfO₂ with an oxide layer of 75% Be and 25% Sc", "family": "dipole layers between amorphous silica and largely crystalline hafnia", "design": {"dopant": "Sc", "codopant": "Be", "share": 75}, "added_cations_1e14_per_cm2": {"Be": 5.44, "Sc": 1.81}, "method": "Learned potentials made this structure. NEP89 quenched the two films, and PET-MAD relaxed them, and then, with every mass set to 25 u, melted the middle of the stack at 5000 K, held it at 3200 K for 4.5 ps, cooled it to 1400 K in 9 ps and then to 100 K, and relaxed it. r²SCAN at 500 eV (PAW, Γ point, dipole correction) then relaxed it for up to 12 steps, towards 0.12 eV/Å. Atoms tagged 0 stayed where the potentials put them, and those tagged 2 moved as one body. The undoped stacks' and crystalline oxides' values were calculated beforehand in the DFT code, with the same PAW files. A threshold shift is the vacuum step of a blank, which is the same stack with a layer of HfO₂, less this stack's.", "check_against_measurements": "This method missed its check: for six elements, differences between mean shifts were 0.32 V off, where 0.25 was allowed and predicting no change gives 0.44. That supports a large change's direction, and not its size. The other quantities are unchecked. No measured shift was compared for Be. Measured with Sc alone, in other stacks: −0.05 V for a whole film of its oxide, with fixed charge taken out (Adachi et al., ECS Transactions 11(4), 157, 2007).", "limits": "There is no silicon channel, gate metal or fixed charge, and the layer was put at the interface by hand. The potentials have no explicit long-range electrostatics. PET-MAD's energies favour large dipoles more than r²SCAN's do, so it probably exaggerates differences between layers. The slab's free faces can set its gap. The melt's height is fixed by an assumed volume for each oxide, which the added thickness mostly repeats.", "note": "This is one small glass. Its step scatters from glass to glass by 0.6 to 1.2 V, depending on the layer, so only the mean of many is a prediction. A state's shares are as the DFT code divides it among the atoms, and another division would give other shares.", "zero_of_the_shifts": "The blank only adds HfO₂ to HfO₂, which should shift nothing, yet its vacuum step lies 0.26 ± 0.05 V from that of the stack with no layer, for an unknown cause. So the zero of these shifts is unsure by about that much, and those from the blank were mostly more negative than the measured ones.", "threshold_shift_of_all_cells_V": {"mean": 0.051, "standard_error": 0.065, "cells": 128, "mean_from_the_stack_with_no_layer": 0.316}, "r2SCAN": {"vacuum_step_hafnia_less_silica_eV": -1.829, "slab_gap_eV": 4.035, "highest_filled_state_shares": {"O": 0.93, "Si": 0.03, "Hf": 0.02, "Be": 0.01, "Sc": 0.01}, "lowest_empty_state_shares": {"O": 0.4, "Si": 0.0, "Hf": 0.6, "Be": 0.0, "Sc": 0.0}, "threshold_shift_V": 0.189, "largest_force_left_eV_per_angstrom": 0.076, "dopants": {"Be": {"effective_coordination_number": 3.23, "oxygen_bond_angstrom": 1.589, "share_of_its_oxygens_on_Si": 0.6, "share_of_its_oxygens_on_Hf": 0.33}, "Sc": {"effective_coordination_number": 4.83, "oxygen_bond_angstrom": 2.111, "share_of_its_oxygens_on_Si": 0.64, "share_of_its_oxygens_on_Hf": 0.45}}, "Si_O_Si_bridges": 39, "oxygens_on_one_Si": 17, "O_O_bonds": 0}, "HSE06_on_that_structure": {"vacuum_step_hafnia_less_silica_eV": -1.98, "slab_gap_eV": 5.087}, "structure_from_the_learned_potentials": {"cell_angstrom": [10.5, 10.5, 28.0], "elements": "O O Si O Si O Si O O O O Si O Si O O Si O O O O O O Si O O O O Si O O O Si Si Si O O Si O O Si O Si O O Si Si O O Si O Si Si O Si Si O O O O O O O O O O O Si O O Si Si O O Hf Hf O O O Hf Hf O O O O Hf Hf O Hf O Hf Hf O O O O O O O Hf Hf O O O O O O O O O Hf Hf O O O Hf Hf O O Hf O Hf O O O O Hf O Hf Hf O Hf Hf O O O O O Hf O Hf O O O O Be Be O Sc Be Be O O O Be O O Sc O O Be", "tags": "00001100111011010101000000110000100001011011001110101111010001100100101011122122111212212221211121221111211112211212122221222111222112221212122111111111111111111", "positions_angstrom": [[2.664, 7.051, 7.572], [5.564, 3.476, 8.043], [6.219, 0.589, 7.073], [2.446, 10.055, 8.983], [2.519, 3.517, 11.096], [6.914, 9.945, 10.218], [6.163, 3.412, 6.543], [1.375, 8.033, 5.539], [8.781, 1.266, 10.458], [6.463, 6.444, 10.016], [9.097, 9.257, 11.505], [8.824, 4.387, 7.361], [2.303, 5.122, 11.22], [2.689, 9.563, 14.655], [7.292, 1.156, 8.185], [10.331, 7.059, 12.499], [5.41, 6.345, 6.049], [3.606, 7.1, 9.941], [6.736, 7.254, 5.74], [0.409, 0.069, 10.144], [0.376, 8.959, 7.79], [8.032, 5.595, 8.041], [9.531, 3.603, 8.601], [0.558, 3.048, 8.623], [3.46, 4.846, 8.622], [6.916, 9.828, 6.339], [3.936, 8.664, 14.277], [6.424, 1.91, 10.912], [0.179, 8.973, 6.192], [4.008, 6.889, 5.355], [3.392, 2.081, 8.643], [5.607, 4.732, 5.725], [6.032, 4.895, 14.577], [7.649, 8.38, 6.531], [3.836, 6.4, 8.499], [9.908, 4.815, 6.22], [5.872, 1.86, 6.076], [9.828, 0.359, 11.257], [5.21, 6.528, 7.648], [0.779, 8.138, 10.261], [6.648, 1.744, 12.586], [7.77, 8.082, 8.141], [3.252, 6.418, 11.377], [8.982, 6.91, 10.155], [9.162, 8.438, 5.893], [3.307, 0.58, 8.021], [7.722, 6.763, 9.109], [7.036, 9.193, 17.876], [5.273, 2.03, 13.388], [0.934, 4.253, 6.115], [2.512, 2.799, 12.533], [4.21, 3.451, 8.907], [7.288, 1.008, 9.848], [2.058, 9.032, 16.124], [1.011, 9.391, 9.22], [7.288, 9.399, 11.71], [0.987, 2.714, 5.493], [4.064, 3.389, 10.533], [1.383, 4.032, 7.644], [1.86, 5.415, 5.481], [4.829, 0.07, 7.769], [1.275, 3.029, 10.097], [7.958, 2.558, 13.156], [2.594, 0.757, 6.566], [7.766, 3.491, 6.561], [7.117, 0.135, 12.73], [0.278, 0.039, 5.686], [2.464, 6.873, 5.952], [6.773, 7.994, 12.143], [0.528, 1.597, 7.875], [9.943, 7.737, 11.098], [1.073, 1.298, 6.345], [5.129, 5.251, 17.318], [0.844, 6.685, 14.631], [9.006, 5.298, 18.532], [2.427, 8.784, 22.224], [0.957, 8.787, 20.831], [1.496, 1.745, 17.374], [8.927, 8.795, 20.623], [2.429, 1.782, 22.224], [8.838, 8.599, 18.466], [10.177, 8.552, 16.979], [7.64, 3.794, 18.408], [1.281, 0.036, 22.645], [0.055, 0.493, 15.205], [2.428, 5.28, 22.222], [10.345, 3.534, 21.108], [4.222, 2.262, 16.716], [7.682, 5.286, 22.208], [3.726, 7.033, 22.594], [5.091, 7.035, 21.118], [3.271, 1.79, 18.467], [3.725, 0.034, 22.599], [10.255, 5.402, 16.946], [2.339, 7.187, 18.314], [2.93, 0.648, 14.63], [8.928, 1.785, 20.626], [4.415, 4.55, 14.35], [0.96, 5.283, 20.825], [5.089, 0.034, 21.121], [3.493, 5.347, 18.465], [2.348, 3.662, 18.63], [2.286, 10.331, 18.521], [4.892, 7.096, 19.016], [3.674, 8.788, 20.638], [7.807, 6.79, 17.889], [10.06, 7.014, 19.083], [4.8, 3.395, 19.048], [4.893, 0.08, 18.911], [6.203, 8.786, 20.825], [5.092, 3.534, 21.118], [0.75, 10.409, 17.02], [9.637, 4.473, 13.731], [6.205, 1.783, 20.832], [10.172, 3.549, 18.947], [10.346, 7.035, 21.107], [3.574, 8.8, 18.49], [8.978, 7.038, 22.576], [6.535, 0.033, 22.643], [7.68, 8.786, 22.21], [8.931, 5.287, 20.623], [5.946, 7.152, 17.156], [1.281, 3.535, 22.645], [8.976, 0.038, 22.586], [3.677, 1.782, 20.638], [1.441, 3.137, 15.064], [3.494, 2.558, 14.242], [2.537, 7.183, 12.604], [7.683, 1.784, 22.214], [10.343, 0.038, 21.111], [3.725, 3.53, 22.594], [8.818, 2.069, 18.307], [1.034, 3.686, 16.994], [6.205, 5.286, 20.824], [6.536, 3.538, 22.639], [1.284, 7.032, 22.639], [4.634, 8.557, 16.874], [8.976, 3.536, 22.579], [1.05, 6.953, 16.634], [3.677, 5.281, 20.638], [5.924, 3.236, 17.336], [0.959, 1.786, 20.829], [6.537, 7.037, 22.638], [9.736, 0.114, 18.569], [6.96, 1.398, 17.757], [10.322, 5.85, 13.698], [6.261, 0.021, 18.105], [6.948, 5.009, 13.262], [4.173, 6.804, 13.954], [8.17, 4.103, 13.285], [0.384, 10.421, 13.834], [10.311, 0.833, 12.704], [6.699, 3.872, 15.623], [1.364, 9.229, 13.65], [6.123, 6.765, 11.456], [4.741, 6.284, 12.068], [5.892, 6.485, 15.154], [10.085, 2.498, 14.501], [9.606, 2.622, 16.534], [2.333, 5.311, 16.699], [1.196, 7.627, 13.325]]}, "structure_after_r2SCAN": {"cell_angstrom": [10.5, 10.5, 28.0], "elements": "O O Si O Si O Si O O O O Si O Si O O Si O O O O O O Si O O O O Si O O O Si Si Si O O Si O O Si O Si O O Si Si O O Si O Si Si O Si Si O O O O O O O O O O O Si O O Si Si O O Hf Hf O O O Hf Hf O O O O Hf Hf O Hf O Hf Hf O O O O O O O Hf Hf O O O O O O O O O Hf Hf O O O Hf Hf O O Hf O Hf O O O O Hf O Hf Hf O Hf Hf O O O O O Hf O Hf O O O O Be Be O Sc Be Be O O O Be O O Sc O O Be", "tags": "00001100111011010101000000110000100001011011001110101111010001100100101011122122111212212221211121221111211112211212122221222111222112221212122111111111111111111", "positions_angstrom": [[2.664, 7.051, 7.572], [5.564, 3.476, 8.043], [6.219, 0.589, 7.073], [2.446, 10.055, 8.983], [2.528, 3.567, 11.058], [6.854, 10.002, 10.219], [6.163, 3.412, 6.543], [1.375, 8.033, 5.539], [8.738, 1.357, 10.363], [6.495, 6.418, 10.104], [9.08, 9.385, 11.415], [8.824, 4.387, 7.361], [2.35, 5.172, 11.209], [2.692, 9.721, 14.495], [7.292, 1.156, 8.185], [10.24, 7.269, 12.469], [5.41, 6.345, 6.049], [3.626, 7.157, 9.9], [6.736, 7.254, 5.74], [0.381, 0.146, 10.042], [0.376, 8.959, 7.79], [8.032, 5.595, 8.041], [9.531, 3.603, 8.601], [0.558, 3.048, 8.623], [3.46, 4.846, 8.622], [6.916, 9.828, 6.339], [3.842, 8.739, 14.079], [6.383, 1.988, 10.839], [0.179, 8.973, 6.192], [4.008, 6.889, 5.355], [3.392, 2.081, 8.643], [5.607, 4.732, 5.725], [6.004, 5.241, 14.202], [7.649, 8.38, 6.531], [3.836, 6.4, 8.499], [9.908, 4.815, 6.22], [5.872, 1.86, 6.076], [9.796, 0.462, 11.13], [5.21, 6.528, 7.648], [0.763, 8.213, 10.255], [6.667, 1.869, 12.489], [7.77, 8.082, 8.141], [3.249, 6.516, 11.332], [8.992, 6.952, 10.113], [9.162, 8.438, 5.893], [3.307, 0.58, 8.021], [7.69, 6.756, 9.122], [7.054, 9.615, 17.433], [5.315, 2.151, 13.322], [0.934, 4.253, 6.115], [2.487, 2.802, 12.458], [4.21, 3.451, 8.907], [7.241, 1.047, 9.819], [2.088, 9.259, 16.014], [1.004, 9.429, 9.196], [7.271, 9.475, 11.704], [0.987, 2.714, 5.493], [4.079, 3.411, 10.525], [1.383, 4.032, 7.644], [1.86, 5.415, 5.481], [4.829, 0.07, 7.769], [1.273, 3.07, 10.086], [7.937, 2.798, 12.973], [2.594, 0.757, 6.566], [7.766, 3.491, 6.561], [7.158, 0.27, 12.684], [0.278, 0.039, 5.686], [2.464, 6.873, 5.952], [6.874, 8.048, 12.152], [0.528, 1.597, 7.875], [9.885, 7.858, 11.031], [1.073, 1.298, 6.345], [5.178, 5.637, 16.938], [0.852, 6.955, 14.51], [8.956, 5.664, 18.119], [2.445, 9.187, 21.793], [0.974, 9.19, 20.4], [1.489, 2.134, 17.088], [8.945, 9.198, 20.192], [2.446, 2.185, 21.792], [8.809, 9.002, 18.054], [10.123, 8.989, 16.579], [7.619, 4.159, 18.02], [1.299, 0.438, 22.214], [0.115, 0.839, 14.965], [2.446, 5.683, 21.79], [10.362, 3.936, 20.677], [4.224, 2.634, 16.311], [7.699, 5.688, 21.777], [3.744, 7.436, 22.163], [5.108, 7.437, 20.687], [3.283, 2.18, 18.1], [3.742, 0.436, 22.168], [10.219, 5.712, 16.579], [2.357, 7.529, 18.084], [2.953, 0.794, 14.574], [8.945, 2.187, 20.195], [4.433, 4.696, 14.16], [0.977, 5.686, 20.394], [5.106, 0.437, 20.69], [3.537, 5.724, 18.071], [2.373, 4.062, 18.257], [2.32, 10.737, 18.224], [4.934, 7.507, 18.58], [3.691, 9.191, 20.207], [7.816, 7.197, 17.47], [10.126, 7.392, 18.592], [4.827, 3.777, 18.616], [4.918, 0.48, 18.483], [6.221, 9.188, 20.394], [5.11, 3.936, 20.687], [0.789, 10.788, 16.751], [9.574, 4.747, 13.533], [6.223, 2.185, 20.4], [10.157, 3.939, 18.551], [10.364, 7.437, 20.676], [3.572, 9.178, 18.06], [8.996, 7.44, 22.145], [6.553, 0.435, 22.212], [7.698, 9.188, 21.779], [8.949, 5.689, 20.192], [5.965, 7.562, 16.713], [1.298, 3.937, 22.214], [8.994, 0.44, 22.156], [3.695, 2.184, 20.206], [1.463, 3.459, 14.787], [3.55, 2.695, 14.14], [2.399, 7.32, 12.44], [7.7, 2.186, 21.783], [10.36, 0.44, 20.68], [3.743, 3.933, 22.163], [8.807, 2.437, 17.919], [1.038, 4.069, 16.644], [6.223, 5.688, 20.393], [6.554, 3.941, 22.208], [1.301, 7.434, 22.208], [4.693, 8.996, 16.482], [8.994, 3.939, 22.148], [0.96, 7.343, 16.529], [3.695, 5.683, 20.207], [5.953, 3.636, 16.898], [0.977, 2.188, 20.398], [6.555, 7.439, 22.207], [9.762, 0.5, 18.242], [6.963, 1.79, 17.3], [10.298, 6.107, 13.597], [6.244, 0.424, 17.622], [6.895, 5.322, 12.832], [3.763, 6.818, 13.971], [8.131, 4.357, 13.045], [0.409, 10.679, 13.641], [10.298, 1.04, 12.524], [6.83, 4.318, 15.235], [1.338, 9.454, 13.518], [6.263, 6.634, 11.656], [4.666, 6.443, 12.138], [5.788, 6.8, 14.762], [10.11, 2.771, 14.17], [9.613, 2.96, 16.183], [2.366, 5.745, 16.344], [1.125, 7.859, 13.192]]}, "run_times": ["melt and quench of 2 cells with the learned potential PET-MAD, 64 runs (161 atoms): 1,920 to 4,810 s each on 4 vCPUs (AMD EPYC, Intel Xeon).", "r²SCAN relaxation, 128 runs (161 atoms): 111 to 1,269 s each on 16 vCPUs (AMD EPYC, Intel Xeon).", "HSE06 single point, 4 runs (161 atoms): 605 to 812 s each on 16 vCPUs (AMD EPYC, Intel Xeon)."]}